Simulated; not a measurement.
{"formula": "La2MoO6", "space_group": "I4_1/acd", "property": "band gap", "method": {"name": "HSE06, without phonons or spin–orbit coupling, but for the values that name the coupling", "program": "dft", "known_error": "In our tests on 25 oxides of early transition metals to which it gave 2 to 4 eV, HSE06 missed the measured gap, mostly an edge of absorption, by 0.4 eV on average, and was usually too wide."}, "notes": ["HSE06's band edges were sought on its k-mesh, at points where the ground state's bands lie at or near their edges, and where its own levels pointed to a narrower gap. So a place that symmetry doesn't fix is usually taken from those bands, and is only rough.", "Coordinates of k are in the reciprocal axes of the conventional cell."], "values": {"band_gap_eV": 4.0, "gap_type": "indirect", "valence_top_at": "near k = (0.45, 0, 0.9)", "conduction_bottom_at": "Γ", "least_direct_gap_eV": 4.14, "least_direct_gap_at": "Γ", "band_gap_with_spin_orbit_eV": 4.0}, "structure": {"origin_choice": 2, "cell": {"a": 5.799, "c": 32.122}, "sites": [["La", "16d", 0, 0.25, 0.0385], ["Mo", "8a", 0, 0.25, 0.375], ["O", "16e", 0.2441, 0, 0.25], ["O", "32g", 0.1667, 0.0816, 0.8398]], "relaxed_in": "r²SCAN", "starting_structure": "a calculated one from the Materials Project"}, "measured": ["The measured optical gap is 3.65 eV, at an unstated temperature, by reflection spectroscopy, on a powder, taken here to be of the form with space group I4_1/acd (Jüstel et al., 2008).", "A measured optical gap includes the effect of vibrations, which usually narrow it, by as much as 1 eV in the widest gaps. The exciton's binding lowers it too, and only some calculations include that. It can lie above a calculated one where the gap is indirect or forbidden, or where it is read from a Tauc plot, which depends on the kind of transition that is assumed."], "ground_state": {"method": "r²SCAN", "program": "dft", "energy_above_hull_meV_per_atom": 0, "band_gap_eV": 3.05, "magnetic_order": "none"}, "notes_on_the_results": {"notes": ["Spin–orbit coupling doesn't change the gap in r²SCAN on this structure, and so is taken not to change HSE06's."]}, "run_times": {"this_property": ["HSE06 single point with band energies (36 atoms, 25 k-points, bands at 3 k-points): 7.5 min on 16 vCPUs (AMD EPYC).", "r²SCAN+SOC single point with band energies (36 atoms, 25 k-points, with a search for the band edges): 28 min on 16 vCPUs (AMD EPYC).", "Together these used 9.5 vCPU-hours.", "Of these, the runs added for a study of the band edges with spin–orbit coupling used 7.5 vCPU-hours."]}}